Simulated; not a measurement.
{"formula": "CoRhSb2", "space_group": "Pmma", "property": "magnetic ordering temperature, exchange couplings and magnons", "method": {"name": "r²SCAN linear response, with a classical Monte Carlo", "program": "The DFT code and UppASD 6.0.2"}, "notes": ["The spins are turned slightly, with all the electrons free to relax, and the energy is mapped on E = −Σ J e·e over pairs of unit vectors, so a positive J favours parallel spins.", "The Curie–Weiss temperature is much rougher than an ordering temperature, and can have the wrong sign where couplings compete.", "A coupling's neighbours are the number of such pairs that an atom of its first site has, on average.", "The values leave out spin–orbit coupling.", "The remaining notes are on the crystal's structure and ground state.", "r²SCAN puts the magnetic metals Cr, Fe and Co too low in energy beside many of their compounds, so one that has been made can seem unstable, most of all where that element is among its competing phases.", "r²SCAN can give a metal moments that are too large, or that the real one lacks, and can choose the wrong order."], "caution": "Some of these results are doubtful; see the notes after them.", "values": {"neel_temperature_K": 334, "mean_field_temperature_K": 399, "curie_weiss_temperature_K": -163, "model_keeps_the_order": true, "magnon_bandwidth_meV": 298, "mean_spins_with_what_they_induce_μB": {"Co": 0.8}, "chief_couplings": [{"pair": "Co–Co", "distance_Å": 2.71, "neighbours": 2, "spins": "opposed", "J_meV": -10.8}, {"pair": "Co–Co", "distance_Å": 3.92, "neighbours": 2, "spins": "opposed", "J_meV": -16.9}, {"pair": "Co–Co", "distance_Å": 4.77, "neighbours": 4, "spins": "parallel", "J_meV": -0.9}, {"pair": "Co–Co", "distance_Å": 6.81, "neighbours": 2, "spins": "opposed", "J_meV": 3.1}, {"pair": "Co–Co", "distance_Å": 7.85, "neighbours": 4, "spins": "parallel", "J_meV": 5.0}, {"pair": "Co–Co", "distance_Å": 7.85, "neighbours": 2, "spins": "parallel", "J_meV": 3.2}, {"pair": "Co–Co", "distance_Å": 8.31, "neighbours": 8, "spins": "opposed", "J_meV": -2.0}, {"pair": "Co–Co", "distance_Å": 8.31, "neighbours": 4, "spins": "opposed", "J_meV": -0.1}, {"pair": "Co–Co", "distance_Å": 13.62, "neighbours": 2, "spins": "parallel", "J_meV": -1.2}]}, "structure": {"cell": {"a": 5.419, "b": 3.924, "c": 6.809}, "sites": [["Co", "2a", 0, 0, 0], ["Rh", "2d", 0, 0.5, 0.5], ["Sb", "2e", 0.25, 0, 0.3227], ["Sb", "2f", 0.25, 0.5, 0.8426]], "relaxed_in": "r²SCAN", "starting_structure": "a calculated one from the Open Quantum Materials Database"}, "ground_state": {"method": "r²SCAN", "program": "dft", "energy_above_hull_meV_per_atom": 126, "magnetic_order": "antiferromagnetic"}, "notes_on_the_results": {"notes": ["The state that began with all its spins parallel has lost its moments, and lies 22 meV per spin above this order in r²SCAN, which is far less than parallel spins do in the model. So its spins don't follow the model, and none of these values can be relied on.", "In this calculation it is a metal.", "All of one atom's couplings add up to: Co +103 meV. In such a sum each counts as positive where it favours this order. The model fades them out between 12 and 24 Å, and each sum is of the faded ones, though the chief couplings are given whole. In the model, parallel spins lie 73 meV per spin above this order, with the structure held.", "In the model this order is stable against every small turn, so no spiral, canting or other order lies lower.", "Moments this small change their size as they turn, which the model leaves out, so the temperatures may be wrong by a factor of two or more.", "The magnons are from linear spin-wave theory without anisotropy, and long waves travel at 150 km/s in the fastest direction and 84 in the slowest. But the long waves depend too much on distant couplings for that to be given as a value. The higher magnons would be broadened by the electrons' spin flips. The model holds these small moments at a fixed size, so its magnons may be far off.", "The response is on a k-mesh of 441 points, with a smearing of 0.1 eV.", "A metal's distant couplings converge slowly. In our test on 142 metals of up to 16 atoms, by the force theorem, a k-mesh 1.5 times as fine, with the couplings faded out by 36 Å, changed the mean-field temperature by a median 1%. It changed those stiffnesses and magnon speeds that we would give as values by a median 3%, and one in ten by over 14%, and it reversed the order's stability against small turns in 9 of the metals.", "The remaining notes are on the crystal's structure and ground state.", "The crystal's relaxation began in space group Pmc2_1 with 8 atoms in the primitive cell, and ended within 0.03 Å of the higher symmetry of space group Pmma."]}, "run_times": {"this_property": ["r²SCAN single point (16 atoms, 48 k-points, spin-polarised, light settings): 80 s on 4 vCPUs (Intel Xeon).", "r²SCAN single point with exchange couplings (16 atoms, 441 k-points, spin-polarised): 25 min on 16 vCPUs (Intel Xeon).", "UppASD, classical Heisenberg Monte Carlo temperature scan with the model's ground state and spin waves (4 spins and 1,596 couplings per cell, supercells of some thousands of spins): 5.9 min on 2 vCPUs (AMD EPYC).", "Together these used 7.1 vCPU-hours."]}}